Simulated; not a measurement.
{"material": "PbZrO₃/LaInO₃ on PbZrO₃(001)", "family": "junctions of perovskite oxides", "design": {"substrate": "PbZrO3", "face": "001", "first": "PbZrO3", "second": "LaInO3"}, "junction": "PbZrO₃/LaInO₃ on PbZrO₃(001)", "structure": "perovskite", "substrate": "PbZrO₃", "face": "(001)", "method": {"program": "dft", "version": "0.2.0 for most permittivities and relaxations of superlattices", "settings": "PAW at 520 eV. Each layer is relaxed in r²SCAN as a strained bulk crystal. Its band edges are those of a dielectric-dependent hybrid, which is PBE0 with its share of exact exchange set once to the inverse of the layer's electronic permittivity in r²SCAN. r²SCAN adds the shifts from a finer k-mesh and from spin–orbit coupling. The potentials at the atoms of an r²SCAN superlattice line up the two layers, whose middles are held while the interfaces relax, and the barriers are the mean of its two interfaces'."}, "check_against_measurements": {"summary": "The barrier for holes was compared with five measured junctions (Schafranek et al., 2011; Treske et al., 2015; Baniecki et al., 2017; Kim et al., 2019; Hoffmann et al., 2026), which are too few for a verdict. Two of the five are photoemission values that their authors think 0.3 and 0.4 eV too small, and two more junctions were left out since laboratories disagree. Its mean error was 0.58 eV in a value, more than the measured values' mean size of 0.34 eV, and 0.43 eV in a change between two junctions, which beats predicting no change (0.73 eV) only through one of the five. Two barriers calculated as 1.1 eV were measured as 0.16 and 0.30 eV, and one calculated as −0.54 eV as 0.15 eV. HSE06, which hadn't been chosen beforehand, did better on the same five, with 0.37 eV in a value and 0.16 eV in a change. The barrier for electrons did worse than predicting no change, with a mean error of 1.2 eV on six junctions, whose values were derived from valence offsets and gaps, or from tunnelling fits that their authors call underestimates (Kim et al., 2017 and 2019; Cho et al., 2021). Alloys and the gaps are unchecked.", "properties": {"barrier for holes": {"bar": "missed, with too few cases, an error in a change of 0.43 eV, against a bar of 0.35 and 0.73 for predicting no change, and an error in a value of 0.58 eV, against a bar of 0.17", "least_change_taken_as_resolved": "0.75 eV"}}, "failed": {"barrier for electrons": "an error in a change of 0.83 eV, against a bar of 0.13 and 0.27 for predicting no change"}}, "warnings": "An alloy is one small ordered cell, the interfaces are undoped, and the atoms don't vibrate. Whether a layer could be grown, or would relax its strain, separate or take another structure, is untested. Each bulk layer keeps a centre of inversion, so a ferroelectric is calculated unpolarised. The superlattice's free planes can polarise. In five junctions with a titanate, barring their moves in the plane changed the r²SCAN line-up by up to 0.05 eV. Relaxed in the DFT code's r²SCAN, eleven alloys' lattice constants lay from 0.1% below to 0.8% above the interpolated ones, so an alloy's strains can be out by that much. Two B cations in equal amounts are in rock-salt order, whose gap may be far from a random alloy's. The layers share an AO plane at one interface and a BO₂ plane at the other, and the barriers are the mean of the two. Those planes leave no charge even where the cations' valences differ, so any electron gas is left out.", "definitions": "The barrier for electrons is the second layer's conduction edge less the first's, and that for holes is the first's valence edge less the second's. Of the four methods, the last is the result, and the only one that the check against measurements speaks of. The substrate only sets the lattice in the plane. Strain is positive under tension, against a lattice that in an alloy is interpolated linearly between calculated ones.", "barriers_from_the_first_layer_into_the_second_eV": {"r²SCAN": {"electrons": 0.117, "holes": 0.24}, "HSE06": {"electrons": 0.141, "holes": 0.445}, "dielectric-dependent hybrid": {"electrons": 0.271, "holes": 0.675}, "that hybrid with spin–orbit coupling": {"electrons": 0.615, "holes": 0.663}}, "calculated_alignment": "straddling (type I)", "layers": [{"material": "PbZrO₃", "is_an_ordered_model_of_an_alloy": false, "strains_along_the_cell_vectors_in_the_plane_percent": [0.0, 0.0], "principal_strains_in_the_plane_percent": [0.0, 0.0], "strain_along_the_growth_percent": -0.1, "mean_bonds_A": {"Zr–O": 2.107}, "mean_B_O_B_angles_degrees": {"in the plane": 157.4, "across the plane": 157.4}, "electronic_permittivity_r2scan": 5.93, "share_of_exact_exchange": 0.169, "orbitals_of_the_edges_r2scan": {"valence": {"O 2p": 0.764, "Pb 6s": 0.226, "Pb 6p": 0.005}, "conduction": {"O 2s": 0.13, "O 2p": 0.056, "Zr 4s": 0.01, "Zr 5s": 0.012, "Zr 4d": 0.181, "Pb 6p": 0.611}}, "gap_eV": {"r²SCAN": 3.12, "HSE06": 3.706, "dielectric-dependent hybrid": 3.826, "that hybrid with spin–orbit coupling": 3.495}, "structure_before_relaxing_A": {"symbols": ["O", "O", "O", "O", "O", "O", "O", "O", "O", "O", "O", "O", "Zr", "Zr", "Zr", "Zr", "Pb", "Pb", "Pb", "Pb"], "cell": [[5.846, 0.0, 0.0], [0.0, 5.846, 0.0], [0.0, 0.0, 8.267]], "positions": [[1.31535, 1.60765, -0.206687], [4.23835, 1.31535, 0.206687], [1.60765, 4.53065, -0.206687], [4.53065, 4.23835, 0.206687], [0.292283, 0.0, 2.06675], [2.630717, 2.923, 2.06675], [1.31535, 1.60765, 4.340187], [4.23835, 1.31535, 3.926813], [1.60765, 4.53065, 4.340187], [4.53065, 4.23835, 3.926813], [-0.292283, 0.0, 6.20025], [3.215283, 2.923, 6.20025], [0.0, 0.0, 0.0], [2.923, 2.923, 0.0], [0.0, 0.0, 4.1335], [2.923, 2.923, 4.1335], [2.923, 0.0, 2.06675], [0.0, 2.923, 2.06675], [2.923, 0.0, 6.20025], [0.0, 2.923, 6.20025]]}, "structure_after_relaxing_A": {"symbols": ["O", "O", "O", "O", "O", "O", "O", "O", "O", "O", "O", "O", "Zr", "Zr", "Zr", "Zr", "Pb", "Pb", "Pb", "Pb"], "cell": [[5.846, 0.0, 0.0], [0.0, 5.846, 0.0], [0.0, 0.0, 8.258414]], "positions": [[1.268742, 1.652184, 7.945999], [4.191742, 1.270816, 0.312415], [1.654258, 4.575184, 7.945999], [4.577258, 4.193816, 0.312415], [0.409885, 0.046191, 2.064603], [2.513115, 2.969191, 2.064603], [1.268742, 1.652184, 4.441622], [4.191742, 1.270816, 3.816792], [1.654258, 4.575184, 4.441622], [4.577258, 4.193816, 3.816792], [5.436115, -0.046191, 6.19381], [3.332885, 2.876809, 6.19381], [0.0, -0.0, 0.0], [2.923, 2.923, 0.0], [0.0, -0.0, 4.129207], [2.923, 2.923, 4.129207], [2.966443, -0.073087, 2.064603], [-0.043443, 2.849913, 2.064603], [2.879557, 0.073087, 6.19381], [0.043443, 2.996087, 6.19381]]}}, {"material": "LaInO₃", "is_an_ordered_model_of_an_alloy": false, "strains_along_the_cell_vectors_in_the_plane_percent": [0.12, 0.12], "principal_strains_in_the_plane_percent": [0.12, 0.12], "strain_along_the_growth_percent": -0.16, "mean_bonds_A": {"In–O": 2.17}, "mean_B_O_B_angles_degrees": {"in the plane": 145.2, "across the plane": 142.1}, "electronic_permittivity_r2scan": 4.48, "share_of_exact_exchange": 0.223, "orbitals_of_the_edges_r2scan": {"valence": {"O 2p": 0.938, "In 4d": 0.052, "La 4f": 0.008}, "conduction": {"O 2s": 0.246, "O 2p": 0.161, "In 5s": 0.341, "La 5s": 0.021, "La 6s": 0.221, "La 4f": 0.008}}, "gap_eV": {"r²SCAN": 3.477, "HSE06": 4.291, "dielectric-dependent hybrid": 4.772, "that hybrid with spin–orbit coupling": 4.772}, "structure_before_relaxing_A": {"symbols": ["O", "O", "O", "O", "O", "O", "O", "O", "O", "O", "O", "O", "In", "In", "In", "In", "La", "La", "La", "La"], "cell": [[5.846, 0.0, 0.0], [0.0, 5.846, 0.0], [0.0, 0.0, 8.251066]], "positions": [[1.31535, 1.60765, -0.206291], [4.23835, 1.31535, 0.206291], [1.60765, 4.53065, -0.206291], [4.53065, 4.23835, 0.206291], [0.292279, 0.0, 2.062767], [2.630721, 2.923, 2.062767], [1.31535, 1.60765, 4.331825], [4.23835, 1.31535, 3.919242], [1.60765, 4.53065, 4.331825], [4.53065, 4.23835, 3.919242], [-0.292279, 0.0, 6.1883], [3.215279, 2.923, 6.1883], [0.0, 0.0, 0.0], [2.923, 2.923, 0.0], [0.0, 0.0, 4.125533], [2.923, 2.923, 4.125533], [2.923, 0.0, 2.062767], [0.0, 2.923, 2.062767], [2.923, 0.0, 6.1883], [0.0, 2.923, 6.1883]]}, "structure_after_relaxing_A": {"symbols": ["O", "O", "O", "O", "O", "O", "O", "O", "O", "O", "O", "O", "In", "In", "In", "In", "La", "La", "La", "La"], "cell": [[5.846, 0.0, 0.0], [0.0, 5.846, 0.0], [0.0, 0.0, 8.24399]], "positions": [[1.16485, 1.757434, 7.751357], [4.08785, 1.165566, 0.492633], [1.75815, 4.680434, 7.751357], [4.68115, 4.088566, 0.492633], [0.659799, 0.255237, 2.060998], [2.263201, 3.178237, 2.060998], [1.16485, 1.757434, 4.614628], [4.08785, 1.165566, 3.629362], [1.75815, 4.680434, 4.614628], [4.68115, 4.088566, 3.629362], [5.186201, -0.255237, 6.182993], [3.582799, 2.667763, 6.182993], [0.0, -0.0, -0.0], [2.923, 2.923, -0.0], [-0.0, -0.0, 4.121995], [2.923, 2.923, 4.121995], [2.996478, -0.276243, 2.060998], [-0.073478, 2.646757, 2.060998], [2.849522, 0.276243, 6.182993], [0.073478, 3.199243, 6.182993]]}}], "superlattice": {"thicknesses_A": {"LaInO₃": 22.7, "PbZrO₃": 26.8}, "atoms_held": [1, 3, 6, 8, 11, 14, 17, 20, 23, 26, 29, 31, 34, 36, 39, 42, 45, 48, 51, 53, 56, 59, 63, 66, 70, 73, 76, 79, 82, 85, 89, 92, 95, 98, 102, 105, 108, 111, 115, 118], "structure_before_relaxing_A": {"symbols": ["O", "O", "O", "O", "O", "O", "O", "O", "O", "O", "O", "O", "O", "O", "O", "O", "O", "O", "O", "O", "O", "O", "O", "O", "O", "O", "O", "O", "O", "O", "O", "O", "O", "In", "In", "In", "In", "In", "In", "In", "In", "In", "In", "In", "La", "La", "La", "La", "La", "La", "La", "La", "La", "La", "La", "O", "O", "O", "O", "O", "O", "O", "O", "O", "O", "O", "O", "O", "O", "O", "O", "O", "O", "O", "O", "O", "O", "O", "O", "O", "O", "O", "O", "O", "O", "O", "O", "O", "O", "O", "O", "O", "O", "O", "Zr", "Zr", "Zr", "Zr", "Zr", "Zr", "Zr", "Zr", "Zr", "Zr", "Zr", "Zr", "Zr", "Pb", "Pb", "Pb", "Pb", "Pb", "Pb", "Pb", "Pb", "Pb", "Pb", "Pb", "Pb", "Pb"], "cell": [[5.846, 0.0, 0.0], [0.0, 5.846, 0.0], [0.0, 0.0, 49.510818]], "positions": [[1.16485, 1.757434, 49.018185], [1.16485, 1.757434, 7.751357], [1.16485, 1.757434, 15.995347], [4.08785, 1.165566, 8.736623], [4.08785, 1.165566, 16.980613], [1.75815, 4.680434, 49.018185], [1.75815, 4.680434, 7.751357], [1.75815, 4.680434, 15.995347], [4.68115, 4.088566, 8.736623], [4.68115, 4.088566, 16.980613], [0.659799, 0.255237, 2.060998], [0.659799, 0.255237, 10.304988], [0.659799, 0.255237, 18.548978], [2.263201, 3.178237, 2.060998], [2.263201, 3.178237, 10.304988], [2.263201, 3.178237, 18.548978], [1.16485, 1.757434, 4.614628], [1.16485, 1.757434, 12.858618], [1.16485, 1.757434, 21.102608], [4.08785, 1.165566, 3.629362], [4.08785, 1.165566, 11.873352], [4.08785, 1.165566, 20.117342], [1.75815, 4.680434, 4.614628], [1.75815, 4.680434, 12.858618], [1.75815, 4.680434, 21.102608], [4.68115, 4.088566, 3.629362], [4.68115, 4.088566, 11.873352], [4.68115, 4.088566, 20.117342], [5.186201, 5.590763, 6.182993], [5.186201, 5.590763, 14.426983], [3.582799, 2.667763, 6.182993], [3.582799, 2.667763, 14.426983], [3.582799, 2.667763, 22.670973], [-0.0, -0.0, -0.0], [-0.0, -0.0, 8.24399], [-0.0, -0.0, 16.48798], [2.923, 2.923, 8.24399], [2.923, 2.923, 16.48798], [-0.0, -0.0, 4.121995], [-0.0, -0.0, 12.365985], [-0.0, -0.0, 20.609975], [2.923, 2.923, 4.121995], [2.923, 2.923, 12.365985], [2.923, 2.923, 20.609975], [2.996478, 5.569757, 2.060998], [2.996478, 5.569757, 10.304988], [2.996478, 5.569757, 18.548978], [5.772522, 2.646757, 2.060998], [5.772522, 2.646757, 10.304988], [5.772522, 2.646757, 18.548978], [2.849522, 0.276243, 6.182993], [2.849522, 0.276243, 14.426983], [0.073478, 3.199243, 6.182993], [0.073478, 3.199243, 14.426983], [0.073478, 3.199243, 22.670973], [1.268742, 1.652184, 24.423161], [1.268742, 1.652184, 32.681575], [1.268742, 1.652184, 40.939989], [4.191742, 1.270816, 25.047991], [4.191742, 1.270816, 33.306405], [4.191742, 1.270816, 41.564819], [4.191742, 1.270816, 0.312415], [1.654258, 4.575184, 24.423161], [1.654258, 4.575184, 32.681575], [1.654258, 4.575184, 40.939989], [4.577258, 4.193816, 25.047991], [4.577258, 4.193816, 33.306405], [4.577258, 4.193816, 41.564819], [4.577258, 4.193816, 0.312415], [0.409885, 0.046191, 26.800179], [0.409885, 0.046191, 35.058593], [0.409885, 0.046191, 43.317007], [2.513115, 2.969191, 26.800179], [2.513115, 2.969191, 35.058593], [2.513115, 2.969191, 43.317007], [1.268742, 1.652184, 29.177198], [1.268742, 1.652184, 37.435612], [1.268742, 1.652184, 45.694026], [4.191742, 1.270816, 28.552368], [4.191742, 1.270816, 36.810782], [4.191742, 1.270816, 45.069196], [1.654258, 4.575184, 29.177198], [1.654258, 4.575184, 37.435612], [1.654258, 4.575184, 45.694026], [4.577258, 4.193816, 28.552368], [4.577258, 4.193816, 36.810782], [4.577258, 4.193816, 45.069196], [5.436115, 5.799809, 22.670972], [5.436115, 5.799809, 30.929386], [5.436115, 5.799809, 39.1878], [5.436115, 5.799809, 47.446214], [3.332885, 2.876809, 30.929386], [3.332885, 2.876809, 39.1878], [3.332885, 2.876809, 47.446214], [-0.0, -0.0, 24.735576], [-0.0, -0.0, 32.99399], [-0.0, -0.0, 41.252404], [2.923, 2.923, 24.735576], [2.923, 2.923, 32.99399], [2.923, 2.923, 41.252404], [2.923, 2.923, 0.0], [-0.0, -0.0, 28.864783], [-0.0, -0.0, 37.123197], [-0.0, -0.0, 45.381611], [2.923, 2.923, 28.864783], [2.923, 2.923, 37.123197], [2.923, 2.923, 45.381611], [2.966443, 5.772913, 26.800179], [2.966443, 5.772913, 35.058593], [2.966443, 5.772913, 43.317007], [5.802557, 2.849913, 26.800179], [5.802557, 2.849913, 35.058593], [5.802557, 2.849913, 43.317007], [2.879557, 0.073087, 22.670972], [2.879557, 0.073087, 30.929386], [2.879557, 0.073087, 39.1878], [2.879557, 0.073087, 47.446214], [0.043443, 2.996087, 30.929386], [0.043443, 2.996087, 39.1878], [0.043443, 2.996087, 47.446214]]}, "structure_after_relaxing_A": {"symbols": ["O", "O", "O", "O", "O", "O", "O", "O", "O", "O", "O", "O", "O", "O", "O", "O", "O", "O", "O", "O", "O", "O", "O", "O", "O", "O", "O", "O", "O", "O", "O", "O", "O", "In", "In", "In", "In", "In", "In", "In", "In", "In", "In", "In", "La", "La", "La", "La", "La", "La", "La", "La", "La", "La", "La", "O", "O", "O", "O", "O", "O", "O", "O", "O", "O", "O", "O", "O", "O", "O", "O", "O", "O", "O", "O", "O", "O", "O", "O", "O", "O", "O", "O", "O", "O", "O", "O", "O", "O", "O", "O", "O", "O", "O", "Zr", "Zr", "Zr", "Zr", "Zr", "Zr", "Zr", "Zr", "Zr", "Zr", "Zr", "Zr", "Zr", "Pb", "Pb", "Pb", "Pb", "Pb", "Pb", "Pb", "Pb", "Pb", "Pb", "Pb", "Pb", "Pb"], "cell": [[5.846, 0.0, 0.0], [0.0, 5.846, 0.0], [0.0, 0.0, 49.510818]], "positions": [[1.141213, 1.852397, 49.277268], [1.16485, 1.757434, 7.751357], [1.162203, 1.756068, 15.986997], [4.08785, 1.165566, 8.736623], [4.076707, 1.155203, 16.975534], [1.828831, 4.708226, 49.284912], [1.75815, 4.680434, 7.751357], [1.756192, 4.678355, 15.993102], [4.68115, 4.088566, 8.736623], [4.675559, 4.092486, 16.996014], [0.624521, 0.236056, 2.082619], [0.659799, 0.255237, 10.304988], [0.654058, 0.248781, 18.540005], [2.322193, 3.132188, 2.043984], [2.263201, 3.178237, 10.304988], [2.273592, 3.17053, 18.54092], [1.161263, 1.771624, 4.604356], [1.16485, 1.757434, 12.858618], [1.044315, 1.849245, 20.992311], [4.084304, 1.171791, 3.640906], [4.08785, 1.165566, 11.873352], [4.086546, 1.174724, 20.10649], [1.771676, 4.692752, 4.59143], [1.75815, 4.680434, 12.858618], [1.704946, 4.635, 21.037238], [4.681548, 4.088888, 3.641482], [4.68115, 4.088566, 11.873352], [4.665077, 4.088208, 20.18498], [5.188138, 5.591164, 6.185685], [5.186201, 5.590763, 14.426983], [3.584474, 2.666471, 6.189766], [3.582799, 2.667763, 14.426983], [3.482357, 2.955225, 22.72181], [0.008115, -0.011236, 0.002349], [0.0, 0.0, 8.24399], [-0.004607, 0.002482, 16.486492], [2.923, 2.923, 8.24399], [2.923471, 2.917622, 16.487179], [-0.008586, 0.004643, 4.130129], [0.0, 0.0, 12.365985], [-0.006033, 0.016138, 20.598504], [2.932901, 2.926871, 4.133769], [2.923, 2.923, 12.365985], [2.897438, 2.870398, 20.613956], [2.978832, 5.582798, 2.073497], [2.996478, 5.569757, 10.304988], [2.988274, 5.552982, 18.545962], [5.787294, 2.655274, 2.060506], [5.772522, 2.646757, 10.304988], [5.775697, 2.655198, 18.571338], [2.849865, 0.27698, 6.184902], [2.849522, 0.276243, 14.426983], [0.072487, 3.199067, 6.185004], [0.073478, 3.199243, 14.426983], [0.034849, 3.203009, 22.606422], [1.19692, 1.723051, 24.352579], [1.268742, 1.652184, 32.681575], [1.274015, 1.649312, 40.94734], [4.179274, 1.290161, 25.085843], [4.191742, 1.270816, 33.306405], [4.197145, 1.281209, 41.550532], [4.126211, 1.295695, 0.511046], [1.567069, 4.523607, 24.333616], [1.654258, 4.575184, 32.681575], [1.652845, 4.575859, 40.92841], [4.556782, 4.210034, 25.046261], [4.577258, 4.193816, 33.306405], [4.564379, 4.204334, 41.554558], [4.560412, 4.15305, 0.532417], [0.412538, -0.124197, 26.793216], [0.409885, 0.046191, 35.058593], [0.410068, -0.078073, 43.316203], [2.527986, 3.077388, 26.796135], [2.513115, 2.969191, 35.058593], [2.527299, 3.067882, 43.316802], [1.289476, 1.636663, 29.162198], [1.268742, 1.652184, 37.435612], [1.254698, 1.674114, 45.662302], [4.20114, 1.288842, 28.578197], [4.191742, 1.270816, 36.810782], [4.214268, 1.30904, 45.085188], [1.629404, 4.560898, 29.191101], [1.654258, 4.575184, 37.435612], [1.65175, 4.577456, 45.684208], [4.537246, 4.238486, 28.537106], [4.577258, 4.193816, 36.810782], [4.544622, 4.224766, 45.043386], [5.369941, 5.652924, 22.725336], [5.45098, 5.728453, 30.925497], [5.436115, 5.799809, 39.1878], [5.427952, 5.702731, 47.42632], [3.336466, 2.988909, 30.928312], [3.332885, 2.876809, 39.1878], [3.322729, 3.054155, 47.460871], [-0.020063, 0.080713, 24.736311], [0.0, 0.0, 32.99399], [-0.004608, 0.020287, 41.256278], [2.91643, 2.91101, 24.720312], [2.923, 2.923, 32.99399], [2.923711, 2.908399, 41.24401], [2.894193, 2.890168, -0.00904], [0.002504, 0.042531, 28.86307], [0.0, 0.0, 37.123197], [-0.005244, 0.028256, 45.390442], [2.916835, 2.901882, 28.865074], [2.923, 2.923, 37.123197], [2.920533, 2.885612, 45.369953], [2.980989, 5.691417, 26.835916], [2.966443, 5.772913, 35.058593], [2.938407, 5.666251, 43.315762], [5.791485, 3.070135, 26.788295], [5.802557, 2.849913, 35.058593], [5.787584, 2.980155, 43.322136], [2.859548, 0.020459, 22.607957], [2.874993, -0.028577, 30.923448], [2.879557, 0.073087, 39.1878], [2.900842, -0.120109, 47.436747], [0.033835, 3.05965, 30.937537], [0.043443, 2.996087, 39.1878], [0.03786, 3.046915, 47.421091]]}}, "run_times": ["r²SCAN relaxation of a strained layer in the DFT code, 4 runs (20 atoms): 27 to 125 s each on 16 vCPUs (AMD EPYC, Intel Xeon).", "r²SCAN bands and permittivity of a strained layer in the DFT code, 2 runs (20 atoms): 106 to 158 s each on 16 vCPUs (Intel Xeon).", "r²SCAN, HSE06, dielectric-dependent hybrid and spin–orbit levels of a strained layer in the DFT code, 2 runs (20 atoms): 105 to 120 s each on 16 vCPUs (AMD EPYC).", "r²SCAN relaxation of the superlattice (120 atoms): 416 s on 16 vCPUs (Intel Xeon)."]}